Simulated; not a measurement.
{"formula": "CsNbN2", "space_group": "Fd-3m", "property": "relaxed structure and formation energy", "method": {"name": "r²SCAN", "program": "dft", "known_error": "On compounds other than oxides and halides in our tests, it missed measured formation enthalpies by 0.06 eV per atom and volumes by 1.6% on average. Its competing phases and elements may have used any of our builds. Put on one zero, their energies agreed within 0.13 meV per atom in nine of ten, but about one magnetic run in fifty ended in another state."}, "notes": ["The hull is built from a list of measured and predicted phases of these elements, in the same method. Most of those were relaxed by a learned potential and then loosely by DFT, which in a few left the potential's cell as it was.", "In our tests the cohesive energies of 22 transition metals missed by 0.4 eV per atom on average, and a compound carries its elements' errors in proportion.", "The formation energy is relative to bcc Cs, bcc Nb and N₂ molecules.", "A real form can lie above another if it is made at high pressure or temperature. DFT can also misrank two forms, as r²SCAN puts rutile above anatase, and hcp Co above bcc.", "The gap in r²SCAN is typically 20 to 30% too narrow, by our tests."], "caution": "Some of these results are doubtful; see the notes after them.", "values": {"formation_energy_eV_per_atom": -1.004, "energy_above_hull_meV_per_atom": 9, "cohesive_energy_eV_per_atom": 5.18, "band_gap_eV": 2.01, "gap_is_direct": false, "least_direct_gap_eV": 2.02, "density_g_per_cm3": 4.79, "volume_Å3_per_atom": 21.98, "magnetic_order": "none", "dimensions_of_bonding": 3, "is_polar": false, "nearest_neighbours_Å": {"Nb–N": 1.93, "Cs–N": 3.69}, "neighbours": {"Cs": "12 N at 3.69 Å", "Nb": "4 N at 1.93 Å [NbN₄ tetrahedron]", "N": "2 Nb at 1.93 Å (180° apart) and 6 Cs at 3.69 Å"}, "shortest_distances_of_other_pairs_Å": {"Cs–Cs": 3.85, "Cs–Nb": 3.85, "Nb–Nb": 3.85}, "lowest_mixture_of_other_formulas": [{"formula": "Nb5N6", "space_group": "P6_3/mcm", "share_of_atoms": 0.55, "formation_energy_eV_per_atom": -1.285, "structure_is_from": "the Materials Project"}, {"formula": "CsN2", "space_group": "Immm", "share_of_atoms": 0.3, "formation_energy_eV_per_atom": -0.231, "structure_is_from": "our own calculations"}, {"formula": "Cs", "share_of_atoms": 0.15}], "energy_above_that_mixture_meV_per_atom": -229}, "structure": {"origin_choice": 2, "cell": {"a": 8.894}, "sites": [["Cs", "8a", 0.125, 0.125, 0.125], ["Nb", "8b", 0.375, 0.375, 0.375], ["N", "16d", 0.5, 0.5, 0.5]], "relaxed_in": "r²SCAN", "before_relaxation": {"source": "a calculated one from the Materials Project", "space_group": "Fd-3m", "origin_choice": 2, "cell": {"a": 8.962}, "sites": [["Cs", "8a", 0.125, 0.125, 0.125], ["Nb", "8b", 0.375, 0.375, 0.375], ["N", "16d", 0.5, 0.5, 0.5]]}}, "notes_on_the_results": {"notes": ["A learned potential took the relaxation's first steps, and DFT finished it. Its relaxation looked for no distortion of lower symmetry, except any that an order of spins or orbitals brings. A separate calculation of its harmonic phonons, in the same method, gave an imaginary mode. That may mean that the crystal would distort at 0 K. These values are for the structure as given.", "Through its 4 N, Nb shares corners with 4 Nb (Nb–N–Nb 180°). That count leaves out Cs.", "The crystal lies 9 meV per atom above another structure of this formula, one from the Materials Project in space group Pbca. That structure has a formation energy of −1.013 eV per atom and 21.2 Å³ per atom, and is listed with 64 atoms in its primitive cell. On its own mesh of k-points, that structure's gap is 2.1 eV in r²SCAN.", "The relaxed crystal is itself among the listed phases, one from the Materials Project, and the Materials Project or the COD lists a sample in its space group.", "No moments survive from a start with parallel spins.", "The band gap is indirect, from L to Γ. The least direct gap lies at Γ."]}, "run_times": {"relaxation_and_ground_state": ["r²SCAN single point, 2 runs (8 atoms): 7 s (6×6×6 k-mesh) and 9 s (4×4×4 k-mesh, spin-polarised) on 4 vCPUs (Intel Xeon).", "r²SCAN relaxation (8 atoms, 4×4×4 k-mesh, 3 steps): 5 s on 4 vCPUs (Intel Xeon 6975P-C).", "r²SCAN single point with band energies, 2 runs (8 atoms, 4×4×4 k-mesh): 4 s (bands at 12 k-points) and 5 s (bands at 32 k-points) on 4 vCPUs.", "Together these used 2.0 vCPU-minutes."]}}